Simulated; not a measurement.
{"formula": "CuAl2(P2O7)2", "space_group": "P2_1/c", "property": "refractive index and optical absorption", "method": {"name": "r²SCAN by independent particles, moved to HSE06's gap, without excitons, local fields, phonons or spin–orbit coupling", "program": "dft", "known_error": "We have no test on magnets, and in our tests on 54 other crystals with direct gaps over 1.2 eV, it missed the refractive index measured below the gap by 3% on average."}, "notes": ["The onsets share the error of HSE06's gap. In our tests on nine magnetic oxides of copper, HSE06's gap was always wider than the measured one, by 1.4 eV on average.", "Coordinates of k are in the reciprocal axes of the conventional cell.", "The remaining notes are on the crystal's structure and ground state.", "r²SCAN can choose the wrong magnetic order, or give one to a crystal that really has none."], "caution": "Some of these results are doubtful; see the notes after them.", "values": {"refractive_index_at_long_wavelengths": 1.58, "electronic_permittivity": 2.48, "refractive_index_at_589_nm": 1.59, "refractive_index_at_589_nm_by_polarisation": {"along b": 1.57, "nearly perpendicular to the bc plane": 1.58, "at 5° from c": 1.62}, "birefringence_at_long_wavelengths": 0.041, "birefringence_at_589_nm": 0.046, "abbe_number": 64, "onset_of_direct_absorption_at_1_per_μm_eV": 4.27, "onset_above_band_gap_eV": 0.04, "onset_of_direct_absorption_at_10_per_μm_eV": 5.32, "direct_absorption_at_589_nm_per_μm": 0, "efficiency_of_an_ideal_solar_cell_0.5_μm_thick_by_direct_absorption_percent": 0.0}, "structure": {"cell": {"a": 6.463, "b": 5.049, "c": 16.334, "beta": 110.79}, "sites": [["Cu", "2a", 0, 0, 0], ["Al", "4e", 0.2106, 0.2459, 0.8824], ["P", "4e", 0.1144, 0.2477, 0.671], ["P", "4e", 0.4584, 0.2258, 0.5943], ["O", "4e", 0.0212, 0.5252, 0.8826], ["O", "4e", 0.0358, 0.5152, 0.6218], ["O", "4e", 0.1288, 0.2315, 0.2634], ["O", "4e", 0.2582, 0.2093, 0.0097], ["O", "4e", 0.3615, 0.2228, 0.6719], ["O", "4e", 0.3694, 0.5629, 0.3849], ["O", "4e", 0.46, 0.0501, 0.41]], "relaxed_in": "r²SCAN", "starting_structure": "a guess, made by putting other elements into another crystal's structure, and relaxing or resizing it with learned potentials"}, "ground_state": {"method": "r²SCAN", "program": "dft", "energy_above_hull_meV_per_atom": 0, "magnetic_order": "antiferromagnetic", "kind_of_order_is_decided_in_this_method": false}, "notes_on_the_results": {"notes": ["Every transition is moved up by 2.28 eV, which makes the least direct gap 4.27 eV, as in HSE06. The band gap in HSE06 is 4.23 eV, and without phonons nothing is absorbed between the two.", "The transition across r²SCAN's least direct gap, at a point near k = (0.22, 0.13, −0.22), is forbidden or nearly so: its Kane energy 2|p|²/m is under 0.01 eV. No transition at that point up to 3.0 eV higher has a mean Kane energy of 1 eV.", "Some polarisation reaches 1 per μm at 4.27 eV, but from 4.40 to 4.66 eV none does, and only at 4.94 eV do they all. The first polarisation lies along c and the last perpendicular to the bc plane, 89° apart. In between, the strongest absorption falls back to 0.02 per μm, at 4.48 eV.", "Up to 11 eV, the mean ε₂, smoothed by 0.1 eV, has peaks of 0.47 at 5.3 eV, 0.36 at 7.1 eV and 0.20 at 8.9 eV.", "The shift exceeds the gap that it corrects, so the strength of the absorption near the edge is uncertain. Where that absorption is strong, the index is uncertain too, even at long wavelengths. In a magnet one shift for all transitions is crude, and those within an ion's own shell, which colour many such crystals, are missing.", "A weaker band lies below the main absorption, and the onset at 1 per μm may be either's.", "The remaining notes are on the crystal's structure and ground state.", "The magnetic order is undecided, since the lowest states are too close to rank with confidence.", "The gap depends on the order: in r²SCAN and on the same k-points, another state, with a net moment of 1.0 μB per formula unit, has a gap that is 0.11 eV narrower.", "Without a U, the gap in r²SCAN of a compound with moments on an open d shell can be several times too narrow."]}, "run_times": {"this_property": ["HSE06 single point with band energies (42 atoms, 18 k-points, bands at 8 k-points, spin-polarised): 89 s on 16 vCPUs (AMD EPYC).", "r²SCAN single point with independent-particle optics (42 atoms, 80 k-points, 40-point k-mesh for the optics, 242 bands, k·p interpolation between the k-points, spin-polarised): 2.4 min on 16 vCPUs (AMD EPYC).", "r²SCAN single point with independent-particle optics (42 atoms, 80 k-points, 1 k-point for the optics, 57 empty bands, spin-polarised): 1.7 min on 16 vCPUs (AMD EPYC).", "Together these used 89 vCPU-minutes."]}}